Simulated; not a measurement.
{"formula": "Fe2Co3Ir4", "space_group": "C2/m", "property": "orbital make-up of the electronic states", "method": {"name": "r²SCAN, with Löwdin's projections of the states", "program": "our DFT code", "known_error": "In our tests on 61 crystals, our DFT code and VASP agreed within 0.05 eV on a centre and 1 point on a share nine times in ten, but another choice of orbitals often changes a share by 10 to 60% of itself, and typically moves a centre by 0.1 eV, or by 0.3 for an early metal's d and 0.7 for a metal's p."}, "notes": ["Our DFT code projects the states on free atoms' orbitals, made orthogonal by Löwdin's method, and our own script averages over energy, so counts and shares are approximate.", "A shell's centre is the mean energy of the middle 80% of its filled states, over all its element's atoms, and its marks are the means around their 10% and 90% points. Its count includes its share of the bonds, so a formally empty shell has one too.", "Energies are from the Fermi level, and states are counted down to −12 eV. A shell may have gaps between its marks, so its centre is a mean and needn't be a level. Weight in a distant band can pull a mark far out, and the centre too.", "Densities of states are of both spins, and are converged to about 5%, except beside narrow peaks and in dips. Those at the Fermi level are averaged over about 0.1 eV, so beside a steep edge they take in its tail.", "The rest of the states lies in shells that aren't named, such as most elements' outer s, or in no orbital, as between the atoms. Most metals' empty p shells aren't projected on, so their neighbours' counts and shares take in part of that weight.", "These states are calculated without spin–orbit coupling, which would split Ir 5d.", "The remaining notes are on the crystal's structure and ground state.", "r²SCAN puts the magnetic metals Cr, Fe and Co too low in energy beside many of their compounds, so one that has been made can seem unstable, most of all where that element is among its competing phases.", "r²SCAN can give a metal moments that are too large, or that the real one lacks, and can choose the wrong order."], "values": {"filled_shells": {"Fe 3d": {"electrons_per_atom": 6.6, "centre_eV": -3.34, "lower_mark_eV": -5.4, "upper_mark_eV": -1.1}, "Co 3d": {"electrons_per_atom": 7.7, "centre_eV": -2.55, "lower_mark_eV": -4.9, "upper_mark_eV": -0.7}, "Ir 5d": {"electrons_per_atom": 8.0, "centre_eV": -3.69, "lower_mark_eV": -6.3, "upper_mark_eV": -0.8}}, "states_at_the_fermi_level_per_eV_per_atom": 0.84, "mean_states_per_eV_per_atom_in_ranges_from_the_fermi_level": {"−1.5 to 0 eV": 1.17, "−0.3 to 0 eV": 0.9, "0 to 0.3 eV": 0.81, "0 to 1.5 eV": 0.91}, "shares_at_the_fermi_level_percent": {"Ir 5d": 46, "Co 3d": 34, "Fe 3d": 11, "the rest": 9}, "states_at_the_fermi_level_per_eV_per_atom_of_its_element": {"Fe 3d": 0.43, "Co 3d": 0.84, "Ir 5d": 0.87}}, "structure": {"cell": {"a": 13.604, "b": 2.696, "c": 6.922, "beta": 114.57}, "sites": [["Fe", "4i", 0.3383, 0, 0.0124], ["Co", "2a", 0, 0, 0], ["Co", "4i", 0.1491, 0, 0.6796], ["Ir", "4i", 0.1873, 0, 0.325], ["Ir", "4i", 0.479, 0, 0.6666]], "relaxed_in": "r²SCAN", "starting_structure": "a calculated one from the Alexandria database"}, "ground_state": {"method": "r²SCAN", "program": "our DFT code", "energy_above_hull_meV_per_atom": 95, "magnetic_order": "ferromagnetic"}, "notes_on_the_results": {"notes": ["Within 1.5 eV of the Fermi level the density of states, per eV and atom and averaged over about 0.1 eV, is highest (1.43) at −1.00 eV. Within 1.5 eV of the Fermi level it is lowest (0.79) at +0.15 eV."]}, "run_times": {"this_property": ["Our DFT code, r²SCAN single point with density of states (9 atoms, 1,014 k-points, 6,875-point k-mesh for the density of states, spin-polarised): 4.3 min on 16 vCPUs (AMD EPYC)."]}}